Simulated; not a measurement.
{"formula": "BaAs2Te4", "space_group": "Fdd2", "property": "band gap", "method": {"name": "HSE06, without phonons or spin–orbit coupling, but for the values that name the coupling", "program": "dft", "known_error": "In our tests on 27 semiconductors to which it gave under 1 eV, HSE06 missed the measured gap by 0.2 eV on average."}, "notes": ["HSE06's band edges were sought on its k-mesh, at points where the ground state's bands lie at or near their edges, and where its own levels pointed to a narrower gap. So a place that symmetry doesn't fix is usually taken from those bands, and is only rough.", "The change that spin–orbit coupling makes to the gap is from HSE06 made self-consistent with it.", "Coordinates of k are in the reciprocal axes of the conventional cell."], "caution": "The crystal's structure or ground state is in some doubt; see the notes after the results.", "values": {"band_gap_eV": 0.83, "gap_type": "indirect", "valence_top_at": "near k = (0, 0, 0.64)", "conduction_bottom_at": "zone-boundary point k = (0.5, 0.5, 0.5)", "least_direct_gap_eV": 1.15, "least_direct_gap_at": "zone-boundary point k = (0.5, 0.5, 0.5)", "band_gap_with_spin_orbit_eV": 0.82, "least_direct_gap_with_spin_orbit_eV": 1.08}, "structure": {"cell": {"a": 12.512, "b": 23.564, "c": 6.306}, "sites": [["Ba", "8a", 0, 0, 0], ["As", "16b", 0.1534, 0.0809, 0.592], ["Te", "16b", 0.0917, 0.1272, 0.2281], ["Te", "16b", 0.0878, 0.2235, 0.7593]], "relaxed_in": "r²SCAN+rVV10", "starting_structure": "a calculated one from the Alexandria database"}, "ground_state": {"method": "r²SCAN+rVV10", "program": "dft", "energy_above_hull_meV_per_atom": 87, "band_gap_eV": 0.5, "band_gap_with_spin_orbit_eV": 0.5, "magnetic_order": "none"}, "notes_on_the_results": {"notes": ["The remaining notes are on the crystal's structure and ground state.", "The crystal's relaxation moved far from the starting structure."]}, "run_times": {"this_property": ["HSE06 single point with band energies (14 atoms, 75 k-points, bands at 7 k-points): 2.2 min on 32 vCPUs (Intel Xeon).", "HSE06 single point with band energies (14 atoms, 12 k-points, bands at 2 k-points): 56 s on 16 vCPUs (Intel Xeon).", "HSE06+SOC single point with band energies (14 atoms, 12 k-points, bands at 2 k-points): 5.1 min on 32 vCPUs (Intel Xeon).", "Together these used 4.1 vCPU-hours."]}}